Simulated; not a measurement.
{"formula": "RaSrCaSeO6", "space_group": "F-43m", "property": "electric field gradients and quadrupole couplings", "method": {"name": "r²SCAN", "program": "dft", "known_error": "In our tests on 74 crystals, 83 quadrupole couplings of various elements lay typically 10% from the measured ones, and within 25% four times in five, though small ones can be far off."}, "notes": ["The gradients are for atoms at rest. Vzz is the tensor's principal value of largest size. A coupling is the size of eQVzz/h, for the isotope's tabulated quadrupole moment Q (Stone, IAEA, INDC(NDS)-0833, 2021).", "The values leave out spin–orbit coupling.", "The remaining notes are on the crystal's structure and ground state.", "Nearly all the compounds of Ra from which the hull is built are copies of like elements' compounds, so a missing competing phase is likelier than usual.", "The gap in r²SCAN is typically 20 to 30% too narrow, by our tests."], "structure": {"cell": {"a": 8.181}, "sites": [["Ra", "4a", 0, 0, 0], ["Sr", "4b", 0.5, 0.5, 0.5], ["Ca", "4c", 0.25, 0.25, 0.25], ["Se", "4d", 0.75, 0.75, 0.75], ["O", "24g", 0.5282, 0.25, 0.25]], "relaxed_in": "r²SCAN", "starting_structure": "a guess, made by putting other elements into another crystal's structure, with its cell estimated from like compounds, by learned potentials and a fit to DFT's volumes"}, "values": {"sites": {"Ra": {"Vzz_1e21_V_per_m2": 0.0}, "Sr": {"Vzz_1e21_V_per_m2": 0.0}, "Ca": {"Vzz_1e21_V_per_m2": 0.0}, "Se": {"Vzz_1e21_V_per_m2": 0.0}, "O": {"Vzz_1e21_V_per_m2": 14.3, "asymmetry": 0.17, "Vzz_axis": "along ⟨100⟩ (towards a neighbouring Se)", "isotope": "17O", "quadrupole_coupling_size_MHz": 8.85, "highest_NQR_line_MHz": 2.64}}}, "ground_state": {"method": "r²SCAN", "program": "dft", "energy_above_hull_meV_per_atom": 35, "magnetic_order": "none"}, "notes_on_the_results": {"notes": ["By Löwdin's projections, O's p orbital along the axis of Vzz holds 1.41 electrons, and the two across it 1.78 each on average. These counts move charge from anions to cations, so they compare only between sites with like neighbours, and to about 0.03 electron. In our tests such counts followed large changes of a gradient, but not always those of about 10%."]}, "run_times": {"this_property": ["r²SCAN single point with electric field gradients (10 atoms, 7×7×7 k-mesh): 13 s on 4 vCPUs (Intel Xeon).", "r²SCAN single point (10 atoms, 7×7×7 k-mesh): 13 s on 4 vCPUs (Intel Xeon).", "Together these used 1.7 vCPU-minutes."]}}